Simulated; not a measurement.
{"formula": "Sr3Y3MgTe8", "space_group": "R-3m", "property": "relaxed structure and formation energy", "method": {"name": "r²SCAN+rVV10", "program": "dft"}, "notes": ["A learned potential took the relaxation's first steps, and DFT finished it. No distortion of lower symmetry was looked for, except any that an order of spins or orbitals brings, so the crystal may be unstable against one.", "The values with spin–orbit coupling rest on a further run, with no atom moved. All the others leave it out.", "The hull is built from a list of measured and predicted phases of these elements, in the same method. Most of those were relaxed by a learned potential and then loosely by DFT, which in a few left the potential's cell as it was.", "In our tests the cohesive energies of 22 transition metals missed by 0.4 eV per atom on average, and a compound carries its elements' errors in proportion.", "The states at the Fermi level are averaged over about 0.1 eV.", "A label such as Te1 counts that element's sites, in the structure's order.", "Our list of phases has no other structure of this formula, so none was compared."], "structure": {"cell": {"a": 8.844, "c": 22.606}, "sites": [["Sr", "9d", 0.5, 0, 0.5], ["Y", "9e", 0.5, 0, 0], ["Mg", "3a", 0, 0, 0], ["Te", "6c", 0, 0, 0.256], ["Te", "18h", 0.1653, 0.8347, 0.0753]], "relaxed_in": "r²SCAN+rVV10", "before_relaxation": {"source": "a calculated one from the Alexandria database", "space_group": "R-3m", "cell": {"a": 8.903, "c": 22.837}, "sites": [["Sr", "9d", 0.5, 0, 0.5], ["Y", "9e", 0.5, 0, 0], ["Mg", "3a", 0, 0, 0], ["Te", "6c", 0, 0, 0.2563], ["Te", "18h", 0.1649, 0.8351, 0.0747]]}}, "values": {"formation_energy_eV_per_atom": -1.688, "energy_above_hull_meV_per_atom": 50, "cohesive_energy_eV_per_atom": 4.4, "band_gap_eV": 0.0, "states_at_fermi_level_per_eV_per_atom": 0.24, "unenhanced_sommerfeld_coefficient_mJ_per_K2_per_mol_of_atoms": 0.56, "density_g_per_cm3": 5.12, "volume_Å3_per_atom": 34.03, "magnetic_order": "none", "formation_energy_with_spin_orbit_eV_per_atom": -1.679, "band_gap_with_spin_orbit_eV": 0.0, "states_at_fermi_level_with_spin_orbit_per_eV_per_atom": 0.24, "dimensions_of_bonding": 3, "is_polar": false, "nearest_neighbours_Å": {"Mg–Te": 3.05, "Y–Te": 3.08, "Sr–Te": 3.26}, "neighbours": {"Sr": "6 Te (2 at 3.26 and 4 at 3.28 Å) [SrTe₆ octahedron, angles 84 to 96°]", "Y": "6 Te (4 at 3.08 and 2 at 3.09 Å) [YTe₆ octahedron]", "Mg": "6 Te at 3.05 Å [MgTe₆ octahedron]", "Te1": "3 Y at 3.09 Å and 3 Sr at 3.26 Å", "Te2": "1 Mg at 3.05 Å, 2 Y at 3.08 Å and 2 Sr at 3.28 Å"}, "lowest_mixture_of_other_formulas": [{"formula": "Y3Te4", "space_group": "C2/m", "share_of_atoms": 0.467, "formation_energy_eV_per_atom": -1.682, "structure_is_by_analogy": true}, {"formula": "SrTe", "space_group": "Fm-3m", "share_of_atoms": 0.4, "formation_energy_eV_per_atom": -2.04, "structure_is_from": "the Materials Project"}, {"formula": "MgTe", "space_group": "P6_3mc", "share_of_atoms": 0.133, "formation_energy_eV_per_atom": -1.029, "structure_is_from": "the Materials Project"}], "energy_above_that_mixture_meV_per_atom": 50}, "notes_on_the_results": {"notes": ["Through its 6 Te, Sr shares edges with 4 Sr, 4 Y and 2 Mg, and corners with 6 Y. Through its 6 Te, Y shares edges with 4 Sr, 4 Y and 2 Mg, and corners with 6 Sr. Through its 6 Te, Mg shares edges with 6 Sr and 6 Y.", "The formation energy is relative to fcc Sr (ferromagnetic in r²SCAN+rVV10, unlike the real metal; the moments lower that metal by about 8 meV per Sr atom), hcp Y (ferromagnetic in r²SCAN+rVV10, unlike the real metal; the moments lower that metal by about 40 meV per Y atom), hcp Mg and trigonal Te.", "No lower state came from starting with parallel spins.", "Its Fermi level lies about 0.5 eV above a gap of about 1.2 eV, with 1 electron between them for every 15 atoms."], "on_the_method": {"known_error": "On compounds with a large volume per atom in our tests, it missed measured formation enthalpies by 0.06 eV per atom and volumes by 1.7% on average. Its competing phases and elements may have used any of our builds. Put on one zero, their energies agreed within 0.13 meV per atom in nine of ten, but about one magnetic run in fifty ended in another state."}}, "run_times": {"relaxation_and_ground_state": ["The learned potential PET-MAD, first guess at the structure, which DFT may not use (15 atoms): 10 s on 4 vCPUs (AMD EPYC).", "r²SCAN+rVV10 single point, 2 runs (15 atoms): 21 s (4×4×4 k-mesh, light settings) and 35 s (25 k-points, spin-polarised) on 4 vCPUs (Intel Xeon).", "r²SCAN+rVV10 single point, 3 runs (15 atoms): from 16 s (4×4×4 k-mesh, spin-polarised, light settings) to 19 s (6×6×6 k-mesh) on 16 vCPUs (Intel Xeon), summing to 51 s.", "r²SCAN+rVV10 relaxation (15 atoms, 108 k-points, 6 steps): 15 s on 16 vCPUs (Intel Xeon).", "r²SCAN+rVV10 single point with band energies (15 atoms, 108 k-points, bands at 60 k-points): 25 s on 16 vCPUs (Intel Xeon).", "r²SCAN+rVV10 single point with density of states (15 atoms, 50 k-points, 400-point k-mesh for the density of states): 15 s on 16 vCPUs (AMD EPYC).", "r²SCAN+rVV10+SOC single point with density of states (15 atoms, 50 k-points, 400-point k-mesh for the density of states): 70 s on 16 vCPUs (Intel Xeon).", "Together these used 51 vCPU-minutes."]}}